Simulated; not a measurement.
{"formula": "Ni3Pt", "space_group": "Pm-3m", "property": "optical response and colour of a metal", "method": {"name": "r²SCAN", "program": "dft", "known_error": "In our tests on 21 metals, its reflectance near 633 nm missed the measured one by 4 percentage points in the median, but by 19 to 28 in copper, TiN and AuAl₂, and in an earlier test by 38 in VN."}, "notes": ["The spectrum is that of independent particles, without local fields or spin–orbit coupling. The free electrons' damping isn't calculated, but taken as 0.1 eV. The transitions between bands are smeared by 0.1 eV, and their lifetimes, which would smooth peaks and dips, are left out.", "A reflectance is a flat surface's at normal incidence, and the colour is that of its mirror reflection in daylight. They and ε are means over polarisations. The film is free-standing and has that mean ε, and the sunlight is AM1.5G. The sphere is far smaller than the wavelength, and a value for a range is a mean over photon energy.", "These are the figures of the magnetic order that is given, and can change much with that order. The plasma energy and colour can be far off if the moments are false.", "The lowest plasmon is taken as the first energy at which ε₁ rises through zero with an ε₂ under 2, or under 5 if that zero is sharp.", "The remaining notes are on the crystal's structure and ground state.", "r²SCAN can give a metal moments that are too large, or that the real one lacks, and can choose the wrong order."], "values": {"unscreened_plasma_energy_of_free_electrons_eV": 7.0, "lowest_plasmon_eV": null, "interband_onset_eV": null, "reflectance_percent": {"450 nm": 68, "550 nm": 70, "633 nm": 70, "650 nm": 70}, "permittivity_at_633_nm": {"ε1": -14, "ε2": 24}, "interband_ε2": {"0.5 eV": 40, "0.75 eV": 29, "1 eV": 32, "1.25 eV": 35, "1.5 eV": 32, "2 eV": 23, "3 eV": 11, "5 eV": 5.5}, "plasmonic_quality_−ε1/ε2_at_633_nm": 0.59, "colour_CIELAB": {"L*": 87, "a*": -1, "b*": 1, "C*": 1}, "sunlight_absorbed_by_an_opaque_piece_percent": 27, "daylight_through_a_10_nm_film_percent": 18, "absorption_of_a_small_sphere_in_water_um2_per_um3": {"400 to 700 nm": 13, "700 to 1350 nm": 3.4}, "mean_interband_ε2_from_800_to_2500_nm": 33}, "structure": {"cell": {"a": 3.623}, "sites": [["Ni", "3c", 0, 0.5, 0.5], ["Pt", "1a", 0, 0, 0]], "relaxed_in": "r²SCAN", "starting_structure": "a calculated one from the Materials Project"}, "ground_state": {"method": "r²SCAN", "program": "dft", "energy_above_hull_meV_per_atom": 0, "magnetic_order": "ferromagnetic"}, "notes_on_the_results": {"notes": ["The mean ε₁ first rises through zero at 8.38 eV, but with an ε₂ of 3.1 that is too damped to count as a plasmon. With such a loss a zero counts only if its width is under a fifth of its energy, and this one's is more than that energy. The mean ε has no plasmon up to 24 eV.", "The mean ε₂ of the transitions between bands is already over 1 at 0.3 eV, the lowest energy that is looked at, so no onset is given.", "The absorption of a small sphere of it in water has no strong, clear peak between 0.5 and 5 eV, but rises to 97 μm² per μm³ by 5 eV. The sphere's plasmon needs ε₁ near −3.5 and a small ε₂."]}, "run_times": {"this_property": ["r²SCAN single point with independent-particle optics (4 atoms, 4,394 k-points, 37 empty bands, spin-polarised): 8.0 min on 4 vCPUs (Intel Xeon)."]}}